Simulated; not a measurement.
{"formula": "Ca3PbTi4O12", "space_group": "Pm", "property": "refractive index and optical absorption", "method": {"name": "r²SCAN by independent particles, moved to HSE06's gap, without excitons, local fields, phonons or spin–orbit coupling", "program": "dft", "known_error": "In our tests on 54 crystals with direct gaps over 1.2 eV, it missed the refractive index measured below the gap by 3% on average, while Abbe numbers were about a quarter too high, and absorption near the edge was often only half the measured."}, "notes": ["If p, d or f levels of Pb form a band edge, spin–orbit coupling mixes them, which can brighten a weak or forbidden transition, though not one that parity forbids, and can shrink the spread between polarisations.", "The onsets share the error of HSE06's gap. In our tests on 25 oxides of early transition metals to which it gave 2 to 4 eV, HSE06 missed the measured gap, mostly an edge of absorption, by 0.4 eV on average, and was usually too wide.", "Coordinates of k are in the reciprocal axes of the conventional cell.", "The remaining notes are on the crystal's structure and ground state.", "The gap in r²SCAN is typically 20 to 30% too narrow, by our tests."], "values": {"refractive_index_at_long_wavelengths": 2.32, "electronic_permittivity": 5.36, "refractive_index_at_589_nm": 2.42, "refractive_index_at_589_nm_by_polarisation": {"at 8° from c": 2.39, "along b": 2.42, "nearly perpendicular to the bc plane": 2.44}, "birefringence_at_long_wavelengths": 0.041, "birefringence_at_589_nm": 0.049, "abbe_number": 17, "onset_of_direct_absorption_at_1_per_μm_eV": 3.43, "onset_above_band_gap_eV": 0.41, "onset_of_direct_absorption_at_10_per_μm_eV": 4.19, "direct_absorption_at_589_nm_per_μm": 0, "efficiency_of_an_ideal_solar_cell_0.5_μm_thick_by_direct_absorption_percent": 1.5}, "structure": {"cell": {"a": 5.446, "b": 7.686, "c": 5.499, "beta": 89.84}, "sites": [["Ca", "1a", 0, 0, 0], ["Ca", "1a", 0.4867, 0, 0.5082], ["Ca", "1b", 0.4921, 0.5, 0.5725], ["Pb", "1b", 0.9905, 0.5, 0.0458], ["Ti", "2c", 0.4939, 0.2442, 0.035], ["Ti", "2c", 0.9861, 0.2471, 0.5302], ["O", "1a", 0.5696, 0, 0.0803], ["O", "1a", 0.9266, 0, 0.5619], ["O", "1b", 0.0611, 0.5, 0.563], ["O", "1b", 0.452, 0.5, 0.0286], ["O", "2c", 0.2095, 0.2093, 0.2703], ["O", "2c", 0.2826, 0.2084, 0.7721], ["O", "2c", 0.7024, 0.2831, 0.3492], ["O", "2c", 0.7785, 0.2672, 0.8368]], "relaxed_in": "r²SCAN", "starting_structure": "a calculated one from the Materials Project"}, "ground_state": {"method": "r²SCAN", "program": "dft", "energy_above_hull_meV_per_atom": 19, "magnetic_order": "none"}, "notes_on_the_results": {"notes": ["Every transition is moved up by 0.85 eV, which makes the least direct gap 3.06 eV, as in HSE06. The band gap in HSE06 is 3.02 eV, and without phonons nothing is absorbed between the two.", "The transition across r²SCAN's least direct gap, at the zone-boundary point k = (0.5, 0, 0.5), is forbidden or nearly so: its Kane energy 2|p|²/m is under 0.01 eV. The first transition at that point whose mean Kane energy is 1 eV or more lies 1.19 eV higher.", "Direct absorption that is under 1 per μm, but can still matter in a thick piece, begins at the least direct gap of 3.06 eV.", "Some polarisation reaches 1 per μm at 3.38 eV, and at 3.63 eV all of them do, a spread of 0.26 eV. The first polarisation lies along b and the last at 29° from c, 90° apart.", "Up to 10 eV, the mean ε₂, smoothed by 0.1 eV, has peaks of 8.7 at 5.7 eV and 6.2 at 7.4 eV.", "Sunlight (AM1.5G) offers 1.8 mA/cm² above the band gap of 3.02 eV, of which a film 500 nm thick on a mirror, with no reflection at its front, absorbs 0.6. With only the radiative loss of a perfect absorber with that gap, a film's efficiency would be 1.5%."]}, "run_times": {"this_property": ["HSE06 single point with band energies (20 atoms, 45 k-points, bands at 8 k-points): 38 s on 16 vCPUs (AMD EPYC).", "r²SCAN single point with independent-particle optics (20 atoms, 72 k-points, 36-point k-mesh for the optics, 171 bands, k·p interpolation between the k-points): 2.4 min on 4 vCPUs (Intel Xeon).", "r²SCAN single point with independent-particle optics (20 atoms, 72 k-points, 1 k-point for the optics, 63 empty bands): 69 s on 4 vCPUs (Intel Xeon).", "Together these used 24 vCPU-minutes."]}}